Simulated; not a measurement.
{"formula": "CaYb(CN2)Cl2", "space_group": "Cm", "property": "spin–orbit splittings at the band edges", "method": {"name": "r²SCAN with spin–orbit coupling", "program": "dft", "known_error": "In our tests on 11 semiconductors with no atom heavier than tellurium, r²SCAN's split-off energies were typically 5% under the measured ones (in Carrier and Wei, arXiv:cond-mat/0403409), while its gaps are usually too narrow, and its spin splittings have had only one test against measurement (Sakano et al., arXiv:1205.3005)."}, "notes": ["The bands, and so the gap, were made self-consistent with spin–orbit coupling, with no atom moved.", "Coordinates of k are in the reciprocal axes of the conventional cell.", "The remaining notes are on the crystal's structure and ground state.", "r²SCAN binds trivalent Yb too weakly, by about 0.6 eV for each Yb atom beyond its usual error, and divalent YbCl₂ by 0.4, in our tests against measurement.", "r²SCAN puts ytterbium's filled 4f states too high, so the real gap may be much wider than r²SCAN's.", "With spin–orbit coupling a gap in r²SCAN is usually too narrow, so it needn't be nearer the real one than the gap without."], "values": {"r²SCAN_gap_without_the_coupling_eV": 1.12, "r²SCAN_gap_with_the_coupling_eV": 0.67, "valence_top_at": "near k = (0.92, 0.08, 0)", "conduction_bottom_at": "near k = (0.68, 0.38, 0.36)", "valence_spin_splitting_meV": 11, "valence_spin_splitting_coefficient_α_eV_Å": "under 0.05", "conduction_spin_splitting_meV": 2}, "structure": {"cell": {"a": 9.358, "b": 3.964, "c": 6.92, "beta": 98.38}, "sites": [["Ca", "2a", 0, 0, 0], ["Yb", "2a", 0.3717, 0, 0.5439], ["C", "2a", 0.6858, 0, 0.7711], ["N", "2a", 0.5673, 0, 0.8272], ["N", "2a", 0.8045, 0, 0.7147], ["Cl", "2a", 0.0603, 0, 0.4209], ["Cl", "2a", 0.3138, 0, 0.1268]], "relaxed_in": "r²SCAN", "starting_structure": "a calculated one from the Open Quantum Materials Database"}, "ground_state": {"method": "r²SCAN", "program": "dft", "energy_above_hull_meV_per_atom": 0, "magnetic_order": "none"}, "notes_on_the_results": {"notes": ["Without the coupling, neither edge is a threefold level that lies clear of the other bands, so no split-off energy is given.", "Spins at the valence edge: the band's two branches lie 11 meV apart. The edge lies 0.144 Å⁻¹ from the zone-boundary point k = (1, 0, 0), where time reversal makes them meet, and 2.7 meV higher than the band there. Near that point they have no splitting that is linear in k, or one with a coefficient under 0.05 eV Å. The fit gives about 0.048, which is too small to be resolved here.", "Spins at the conduction edge: the band's two branches lie 1.8 meV apart. The edge is a valley away from the k-points at which time reversal makes them meet, so it has no linear coefficient. Of such points the band comes nearest to the edge at the zone-boundary point k = (0.5, 0.5, −0.5), 32 meV higher, near which its branches part by 2αk, with α of 0.07 eV Å roughly along [2 3 0] and next to nothing across it."]}, "run_times": {"this_property": ["r²SCAN+SOC single point with band energies (7 atoms, 72 k-points, with a search for the band edges over many further k-points): 25 s on 16 vCPUs (Intel Xeon)."]}}